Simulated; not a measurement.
{"formula": "PbMnVCl6", "space_group": "P-31c", "property": "relaxed structure and formation energy", "method": {"name": "r²SCAN+U+rVV10 (U = 1.7 eV on Mn and 1 eV on V)", "program": "dft", "known_error": "On oxides and halides with a U in our tests, it missed measured formation enthalpies by 0.03 eV per atom and volumes by 2% on average. Its competing phases and elements may have used any of our builds. Put on one zero, their energies agreed within 0.13 meV per atom in nine of ten, but about one magnetic run in fifty ended in another state."}, "notes": ["A learned potential took the relaxation's first steps, and DFT finished it. No distortion of lower symmetry was looked for, except any that an order of spins or orbitals brings, so the crystal may be unstable against one.", "The values with spin–orbit coupling rest on a further run, with no atom moved and the spins started along c. All the others leave it out. In our tests on four compounds of Pb, formation energies lay 0.12 eV per atom below measured enthalpies on average without the coupling, and 0.03 below with it.", "The hull is built from a list of measured and predicted phases of these elements, in the same method. Most of those were relaxed by a learned potential and then loosely by DFT, which in a few left the potential's cell as it was.", "The energies of the metals with a U, and of O₂, F₂ and Cl₂, each have a shift that is fitted to measured formation enthalpies.", "The formation energy is relative to fcc Pb, Mn's fitted energy, V's fitted energy and Cl₂'s fitted energy.", "Our list of phases has no other structure of this formula, so none was compared.", "In our tests on five chlorides and bromides, the gap in r²SCAN with a U was up to 1.5 eV too narrow.", "With spin–orbit coupling a gap in r²SCAN+U+rVV10 is usually too narrow, so it needn't be nearer the real one than the gap without.", "r²SCAN+U+rVV10 can choose the wrong magnetic order, or give one to a crystal that really has none."], "structure": {"cell": {"a": 6.498, "c": 12.306}, "sites": [["Pb", "2b", 0, 0, 0], ["Mn", "2c", "1/3", "2/3", 0.25], ["V", "2d", "2/3", "1/3", 0.25], ["Cl", "12i", 0.0047, 0.3672, 0.6345]], "relaxed_in": "r²SCAN+U+rVV10 (U = 1.7 eV on Mn and 1 eV on V)", "before_relaxation": {"source": "a calculated one from the Alexandria database", "space_group": "P-31c", "cell": {"a": 6.519, "c": 12.565}, "sites": [["Pb", "2b", 0, 0, 0], ["Mn", "2c", "1/3", "2/3", 0.25], ["V", "2d", "2/3", "1/3", 0.25], ["Cl", "12i", 0.0064, 0.3693, 0.6377]]}}, "values": {"formation_energy_eV_per_atom": -1.523, "energy_above_hull_meV_per_atom": 26, "band_gap_eV": 2.67, "gap_is_direct": false, "least_direct_gap_eV": 2.69, "density_g_per_cm3": 3.88, "volume_Å3_per_atom": 25.0, "magnetic_order": "antiferromagnetic", "kind_of_order_is_decided_in_this_method": true, "net_moment_μB_per_formula_unit": 0.0, "formation_energy_with_spin_orbit_eV_per_atom": -1.488, "band_gap_with_spin_orbit_eV": 1.9, "dimensions_of_bonding": 3, "is_polar": false, "nearest_neighbours_Å": {"V–Cl": 2.49, "Mn–Cl": 2.53, "Pb–Cl": 2.89}, "neighbours": {"Pb": "6 Cl at 2.89 Å [PbCl₆ octahedron]", "Mn": "6 Cl at 2.53 Å [MnCl₆ octahedron, angles 83 to 95°]", "V": "6 Cl at 2.49 Å [VCl₆ octahedron, angles 84 to 95°]", "Cl": "1 V at 2.49 Å, 1 Mn at 2.53 Å (V–Cl–Mn 97°) and 1 Pb at 2.89 Å"}, "shortest_distances_of_other_pairs_Å": {"Mn–V": 3.75}, "lowest_mixture_of_other_formulas": [{"formula": "MnCl2", "space_group": "R-3m", "share_of_atoms": 0.333, "formation_energy_eV_per_atom": -1.635, "structure_is_from": "the Materials Project"}, {"formula": "PbCl2", "space_group": "Pnma", "share_of_atoms": 0.333, "formation_energy_eV_per_atom": -1.389, "structure_is_from": "the Materials Project"}, {"formula": "VCl2", "space_group": "P-3m1", "share_of_atoms": 0.333, "formation_energy_eV_per_atom": -1.623, "structure_is_from": "the Materials Project"}], "energy_above_that_mixture_meV_per_atom": 26}, "notes_on_the_results": {"notes": ["Through its 6 Cl, Pb shares corners with 6 Mn and 6 V. Through its 6 Cl, Mn shares edges with 3 V, and corners with 6 Pb. Through its 6 Cl, V shares edges with 3 Mn, and corners with 6 Pb.", "Occupations of the d shells' natural orbitals, out of 1 for each spin, with U = 1.7 eV on Mn and 1 eV on V: Mn, majority 1.00 × 3, 0.99 × 2 and minority 0.09 × 2, 0.02 × 3; V, majority 0.99, 0.98 × 2, 0.16 × 2 and minority 0.13 × 2, 0.03 × 3.", "The band gap is indirect, from a point near k = (0.27, 0.27, 0.17) to H. At their nearest, the two edges' k-points lie 0.21 Å⁻¹ apart. The least direct gap lies at H. Here k is in the reciprocal axes of the conventional cell."]}, "run_times": {"relaxation_and_ground_state": ["The learned potential PET-OMat, first guess at the structure, which DFT may not use (18 atoms): 6 s on 4 vCPUs (AMD EPYC).", "r²SCAN+U+rVV10 single point, 7 runs (18 atoms, 32 k-points, spin-polarised): from 12 s to 22 s (both of those: light settings) on 4 vCPUs (Intel Xeon), summing to 1.9 min.", "r²SCAN+U+rVV10 single point, 11 runs (spin-polarised): from 8 s to 19 s (both of those: 36 atoms, 16 k-points, light settings) on 16 vCPUs (Intel Xeon), summing to 2.6 min.", "r²SCAN+U+rVV10 relaxation (18 atoms, 32 k-points, spin-polarised, 6 steps): 17 s on 16 vCPUs (Intel Xeon).", "r²SCAN+U+rVV10 single point with band energies, 3 runs (18 atoms, spin-polarised): from 10 s (18 k-points, bands at 11 k-points) to 39 s (108 k-points, bands at 35 k-points) on 16 vCPUs (Intel Xeon), summing to 81 s.", "r²SCAN+U+rVV10+SOC single point with band energies, 2 runs (18 atoms, 18 k-points): 35 s (bands at 11 k-points) and 41 s (with a search for the band edges over many further k-points) on 16 vCPUs (Intel Xeon).", "Together these used 96 vCPU-minutes."]}}